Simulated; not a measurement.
{"formula": "InSbSe", "space_group": "Cm", "property": "point defect", "of": {"defect": "I on Se's site", "site": ["Se", "2a", 0.8943, 0, 0.2162]}, "method": {"name": "DD-RSH-CAM supercell at one k-point, with the atoms held where r²SCAN+rVV10 left them after a search in PBEsol, and corrected for its size", "program": "VASP 6.6.1, with our DFT code for the band gap and the permittivities, and pydefect 0.10.1 for the correction", "known_error": "Seventeen donors' levels were 0.19 eV from measured ones on average, but the six deeper than 0.1 eV were 0.4 off and the worst 1.7."}, "notes": ["Charges from +1 to −1 were calculated, in a supercell of 48 atoms whose images lie 10.6 Å apart. There, at one mean-value k-point, away from Γ, VASP relaxed twelve defect structures with PBEsol, and then, with r²SCAN+rVV10, the best at each charge that the defect held. A relaxation stops, often at its first step in the second functional, once it is predicted to gain under 4 meV more in the first or 8 meV in the second, and that gain is counted. One that runs out of steps may have up to 50 meV left. The size correction (after Kumagai and Oba) uses a static permittivity of 8.2 to 11.4 by axis. Of two sites it is on the one that is lowest at a charge of +1, by 0.06 eV in PBEsol. Its other charges were started only there, and on another site its levels may differ.", "Only the nearest neighbours are listed, so longer bonds may be left out.", "The remaining notes are on the crystal's structure and ground state.", "The gap in r²SCAN+rVV10 is typically 20 to 30% too narrow, by our tests."], "values": {"host_band_gap_eV": 1.77, "stable_charges": [1, -1], "further_charges_may_be_stable": true, "transition_levels": [{"charges": "+1/-1", "above_valence_band_eV": 1.55, "below_conduction_band_eV": 0.22}]}, "structure": {"cell": {"a": 15.952, "b": 4.063, "c": 6.801, "beta": 114.14}, "sites": [["In", "2a", 0, 0, 0], ["In", "2a", 0.4903, 0, 0.4518], ["Sb", "2a", 0.1882, 0, 0.2714], ["Sb", "2a", 0.6816, 0, 0.5589], ["Se", "2a", 0.4206, 0, 0.7426], ["Se", "2a", 0.8943, 0, 0.2162]], "relaxed_in": "r²SCAN+rVV10", "starting_structure": "a calculated one from the Alexandria database"}, "ground_state": {"method": "r²SCAN+rVV10", "program": "our DFT code", "energy_above_hull_meV_per_atom": 29, "magnetic_order": "none"}, "notes_on_the_results": {"notes": ["VASP then ran DD-RSH-CAM on three of the defect's structures and on the perfect cell, with the atoms held. Those are the states that were stable in r²SCAN or might become so, and the hybrid hasn't tested any other charge. The valence-band top is the perfect cell's highest level, moved by r²SCAN's step from its k-point to the true top, and the gap of 1.8 eV is DD-RSH-CAM's by our DFT code. These values leave out spin–orbit coupling, which narrows the ground state's gap by 0.05 eV. DD-RSH-CAM's share of exact exchange falls from 100% at short range to 13% at long range, which is the inverse of the crystal's electronic permittivity, and is half way between at 0.4 Å.", "As the Fermi level rises through the gap, the defect's charge goes from +1 to −1. (+1/−1) lies 1.55 eV above the valence-band top and 0.22 eV below the conduction-band bottom. It takes more than one electron at once, but there the charge 0 lies 0.07 eV higher, so near that a negative U isn't shown.", "Counting from the valence-band top, the study from r²SCAN+rVV10's energies, in HSE06's gap of 1.5 eV, has (+1/−1) at 1.27 eV. That puts (+1/−1) 0.24 eV below HSE06's conduction-band bottom.", "At a charge of +1, it has 3 In at 2.97 Å, where Se had 3 In at 2.65 Å. At a charge of −1, it has 2 In at 2.89 Å, where Se had 3 In at 2.65 Å (of which 1 In is now 4.39 Å away), and one In atom has moved 1.8 Å away from the defect's site."]}, "run_times": {"this_property": ["Our DFT code, r²SCAN DFPT permittivity and Born charges with their ground state (6 atoms, 80 k-points, 675-point k-mesh for the density and further k-points of its own for the field's response): 1.9 min on 16 vCPUs (AMD EPYC).", "Our DFT code, RPA@r²SCAN dielectric matrix at one q-point with its ground state (6 atoms, 4 k-points, 839 empty bands, 150 eV screening cutoff): 17 s on 16 vCPUs (AMD EPYC).", "Our DFT code, DD-RSH-CAM single point (6 atoms, 80 k-points): 2.1 min on 16 vCPUs (AMD EPYC).", "Our DFT code, DD-RSH-CAM's screened stand-in single point with band energies (6 atoms, 80 k-points, bands at 6 k-points): 4.1 min on 16 vCPUs (AMD EPYC).", "Our DFT code, r²SCAN single point, 2 runs (6 atoms): 10 s (48 k-points) and 21 s (192 k-points) on 4 vCPUs (AMD EPYC).", "Our DFT code, r²SCAN single point with band energies, 3 runs (6 atoms, 48 k-points): from 8 s (bands at 17 k-points) to 13 s (bands at 91 k-points) on 4 vCPUs (AMD EPYC), summing to 30 s.", "Our DFT code, HSE06 single point with band energies (6 atoms, 80 k-points, bands at 6 k-points): 2.9 min on 16 vCPUs (AMD EPYC).", "Our DFT code, r²SCAN single point with band energies (6 atoms, 135 k-points, bands at 4 k-points): 12 s on 4 vCPUs (AMD EPYC).", "Our DFT code, r²SCAN DFPT Γ-point phonons, permittivity and Born charges with their ground state (6 atoms, 80 k-points, 280-point k-mesh for the density and further k-points of its own for the field's response): 49 s on 16 vCPUs (AMD EPYC).", "pydefect, finite-size charge corrections, 13 runs: 2 s each on 4 vCPUs, summing to 26 s.", "Its runs, timed or not, include those on the perfect crystal, and the semilocal search for the defect's structures."]}}